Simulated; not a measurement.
{"formula": "Rb2ZrF6", "space_group": "P-3m1", "property": "the optical frequencies, with the atoms that move in each", "method": {"name": "lattice dynamics at Γ, starting from the crystal as relaxed in optB86b-vdW", "program": "VASP 6.6.1", "run_in": "optB86b-vdW", "as_run": ["VASP calculated the vibrations at Γ from displacements in optB86b-vdW, for the relaxed crystal."], "in_general": "The harmonic frequencies at the zone centre of the primitive cell are calculated in the ground state's own method and magnetic order, for a metal or an insulator. They leave out the longitudinal shift, anharmonicity and the rest of the zone, so they can't show that a crystal is stable. Against 15 or more crystals' measurements, r²SCAN's and HSE06's highest frequency was typically 2 or 3% off, more if soft. Our DFT code gives the force constants, or VASP the forces on displaced atoms, from which our own scripts take them. The scripts impose the crystal's symmetry and the acoustic sum rule, and find the modes."}, "notes": ["VASP calculated the vibrations at Γ from displacements in optB86b-vdW, for the relaxed crystal."], "values": {"lowest_optical_vibration_at_Γ_in_cm⁻¹": 44, "highest_vibration_at_Γ_without_the_longitudinal_shift_in_cm⁻¹": 566}, "structure": {"cell": {"a": 6.121, "c": 4.775}, "sites": [["Rb", "2d", "1/3", "2/3", 0.2984], ["Zr", "1a", 0, 0, 0], ["F", "6i", 0.1598, 0.8402, 0.7687]], "relaxed_in": "optB86b-vdW", "starting_structure": "a measured one from the Crystallography Open Database"}, "notes_on_the_results": {"notes": ["Optical vibrations at Γ in cm⁻¹, each with the element that has the largest share of its kinetic energy: 44 (100% F), 75 (100% Rb), 77 (×2, 81% F), 88 (54% Rb), 88 (×2, 81% Rb), 93 (×2, 53% Rb), 147 (×2, 100% F), 151 (100% F), 163 (66% F), 213 (×2, 65% F), 228 (×2, 100% F), 247 (100% F), 455 (×2, 100% F), 484 (77% F), 492 (×2, 71% F), 566 (100% F). In a polar crystal these are the transverse frequencies.", "Each element's frequency in cm⁻¹, if one of its atoms moved in every primitive cell, all in step, with the other atoms held, as a root mean square over sites and directions: Rb 77, Zr 283 and F 297. The root mean square of all the frequencies at Γ, with the three acoustic ones as zero, is 262 cm⁻¹."]}, "run_times": {"this_calculation": ["VASP, optB86b-vdW forces in one displaced cell for Γ phonons, 7 runs (9 atoms, 80 k-points): 88 s to 2.9 min each on 16 vCPUs, summing to 15 min."]}}